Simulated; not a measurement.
{"what": "The passage of one Ca atom through monolayer 1H-MoS₂ with O in place of both S atoms of one column.", "series": ["Metals through monolayer 1H-MoS₂ with O in place of both S atoms of one column (the metal changes)", "Ca through openings in monolayer 1H-MoS₂ (the opening changes)"], "method": "Plane-wave PAW DFT in our DFT code, with a smooth cutoff about 540 eV, Gaussian smearing of 0.01 eV, a dipole correction and a search for lower electronic states at each minimum and top. Structures, and every value that names no other method, are from r²SCAN+rVV10 on Γ alone, at its own lattice constant. The values of HSE06+rVV10, rev-vdW-DF2, RPBE are single points at those structures, and not their own minima or saddles. HSE06's rVV10 has our DFT code's own fitted damping. RPBE has no dispersion. Each value under energies includes the change that r²SCAN+rVV10 gave on a Γ-centred 3×3 k-mesh. The periodic cell is neutral, with one guest, and the sheet free-standing, with no substrate, metal film or field. Energies are static, with no zero-point or thermal terms, and with collinear spin and no spin–orbit coupling.", "search": "The learned potential PET-MAD-S 1.6 proposed the structures: it dropped the atom on up to ten spots of each face (or of one, where they're alike) and put it at 16 random places in the sheet, all within 2.4 Å of the defect's middle, and relaxed 8 ways through, of which 2 had their minima relaxed in DFT. The minima and tops given here were then relaxed in r²SCAN+rVV10, with every atom free and the cell fixed, the tops by a climbing elastic band. The atom was also dropped into the widest channel in r²SCAN+rVV10 itself. The path is the lowest over all those hops, which may be joined through copies by symmetry. Hops that looked far lower than the highest weren't climbed. No path was tried on which the atom stays behind in place of one of the sheet's, so a lower route may exist. The landings and the path were chosen on the coarser k-mesh. In choosing the deepest minimum, one more within 0.15 eV of the lowest was also compared on the finer one.", "lab_check": "The barriers are unchecked, as we found no measured one for a metal's passage through a known opening. Against related measurements, mostly on supported sheets or bulk crystals, r²SCAN+rVV10 missed two of our marks. Taking a top under the free atom's energy plus 0.3 eV as passable, it gave 4 of 5 reported outcomes (3 of them inferred with DFT's help), but not the only one that was blocked, Au at bilayer silica. For K on graphene it gave a binding 46% (0.46 eV) stronger, and a height just over 7% lower, than those on graphite, against marks of 25% and 7%. It met our marks on 6 bond lengths in graphene's holes (1.2% off on average; 4 are EXAFS fits of N-doped carbon powders) and on adatoms' sites and magnetism (5 of 6 right, but not Co's site).", "known_errors": "The search can miss a lower path or minimum. A second one, with other random starts and twice the effort, moved 5 of 58 random cases' barriers by over 0.1 eV: one down by 0.4 eV (53%), and four up by 8 to 14%. Another learned potential led DFT to a barrier over 0.1 eV lower in 2 of 27 (by 4 to 5%), and to such a deeper minimum in 1 of 28 (by 7% of its binding). Cells about twice as large moved 10 barriers by 0.05 eV on average (1.5% of their mean, but 45% of the smallest), and their binding energies by up to 7%, though the cases that depend most on the k-mesh weren't among them. In 4 cases VASP, on the same structures, differed by up to 0.02 eV in the barrier (at most 8%) and up to 0.13 eV in the binding energy (29% of that one).", "definitions": "A minimum counts if the guest has pulled none of the sheet's atoms from its place and lies within 3.2 Å of the defect's axis, or else only where no other was found. A landing is the lowest such one that an atom dropped from that side relaxed into, which can lie within the sheet, or at which the proposed paths stopped at over 2.1 Å from the middle on that side, if the way from there has the same top. A barrier is the path's top over that landing, so it leaves out the energy to get away again afterwards. The binding energy is the free atom's and the empty sheet's, less that of the deepest minimum that counts, which needn't lie on the path. A height is over the sheet's middle plane, as that lies about the atom. The solid metal is fcc Ca.", "doubts": ["Some of these results are doubtful; see the notes after them."], "empty_sheet": {"cell": "Mo27S52O2", "unstrained_lattice_constant_A": 3.172, "faces_are_alike": true, "widest_straight_channel_radius_to_the_nuclei_A": 1.77, "cell_moment_muB": {"r²SCAN+rVV10": 0.0, "HSE06+rVV10": 0.0, "rev-vdW-DF2": 0.0, "RPBE": 0.0}, "highest_filled_and_lowest_empty_level_from_the_upper_vacuum_eV": {"r²SCAN+rVV10": [-6.11, -4.48], "HSE06+rVV10": [-6.43, -4.36]}, "about": "This is the lowest form that was found from starts near the plain cut. One whose atoms have hopped to other sites could be lower.", "largest_move_as_the_opening_relaxed_A": 0.16}, "free_atom_moment_muB": {"r²SCAN+rVV10": 0.0, "HSE06+rVV10": 0.0, "rev-vdW-DF2": 0.0, "RPBE": 0.0}, "outcome": "In r²SCAN+rVV10 the cell's moment is 2 μB at the upper landing and 0 at the top, so the barrier assumes that the spin changes freely on the way.", "energies": {"barrier_from_above_eV": {"r²SCAN+rVV10": 5.79, "HSE06+rVV10": 5.35, "rev-vdW-DF2": 5.46, "RPBE": 5.72}, "binding_energy_eV": {"r²SCAN+rVV10": 2.59, "HSE06+rVV10": 2.41, "rev-vdW-DF2": 1.98, "RPBE": 1.27}, "top_over_the_free_atom_eV": {"r²SCAN+rVV10": 3.19, "HSE06+rVV10": 2.94, "rev-vdW-DF2": 3.48, "RPBE": 4.45}, "deepest_minimum_over_the_solid_metal_eV": {"r²SCAN+rVV10": -0.36}, "top_over_the_solid_metal_eV": {"r²SCAN+rVV10": 5.43}, "deepest_minimum_over_an_adatom_on_the_perfect_sheet_eV": {"r²SCAN+rVV10": -0.83, "HSE06+rVV10": -0.87, "rev-vdW-DF2": -0.63, "RPBE": -0.52}, "top_over_an_adatom_on_the_perfect_sheet_eV": {"r²SCAN+rVV10": 4.96, "HSE06+rVV10": 4.48, "rev-vdW-DF2": 4.83, "RPBE": 5.2}}, "agreement": {"barrier_from_above": "The 4 functionals span 0.44 eV (8% of r²SCAN+rVV10's value), and agree on the sign.", "binding_energy": "The 4 functionals span 1.32 eV (51% of r²SCAN+rVV10's value), and agree on the sign.", "top_over_the_free_atom": "The 4 functionals span 1.51 eV (47% of r²SCAN+rVV10's value), and agree on the sign."}, "rates": {"about": "log₁₀ of the passages a second of an atom at the upper landing, by Arrhenius's law with an assumed, and not calculated, attempt frequency of 10¹³ per second. It leaves out getting away on the far side, and the atom's leaving by easier ways.", "at_100_C": {"r²SCAN+rVV10": -65.2, "HSE06+rVV10": -59.3, "rev-vdW-DF2": -60.7, "RPBE": -64.3, "spread_in_decades": 5.9}, "at_400_C": {"r²SCAN+rVV10": -30.3, "HSE06+rVV10": -27.1, "rev-vdW-DF2": -27.9, "RPBE": -29.8, "spread_in_decades": 3.3}}, "landing_from_above": {"height_A": 2.97, "nearest_neighbours_A": {"O": [2.09], "S": [2.69, 2.69], "Mo": [3.35, 3.35]}, "guest_hirshfeld_moment_muB": 0.0, "guest_bader_charge_e": 1.58, "largest_move_of_a_sheet_atom_A": 0.07, "cell_moment_muB": {"r²SCAN+rVV10": 2.0, "HSE06+rVV10": 2.0, "rev-vdW-DF2": 2.0, "RPBE": 2.0}, "about_the_moments": "On the finer k-mesh r²SCAN+rVV10 gives the cell 1.56 μB, so these moments, and the splitting of any levels, come partly from the coarser one.", "highest_filled_and_lowest_empty_level_from_the_upper_vacuum_eV": {"r²SCAN+rVV10": [-3.61, -3.38], "HSE06+rVV10": [-3.74, -3.29]}}, "top_of_the_path": {"height_A": 0.0, "nearest_neighbours_A": {"O": [2.09, 2.09], "Mo": [2.36, 2.76, 2.76, 3.3, 3.3], "S": [2.95, 2.95, 2.95, 2.95]}, "guest_hirshfeld_moment_muB": 0.0, "guest_bader_charge_e": 1.29, "sheet_bonds_opened": ["Mo–O from 2.06 to 4.24 Å", "Mo–O from 2.06 to 4.24 Å"], "sheet_bonds_made": ["Mo–S from 4.10 to 2.46 Å", "Mo–S from 4.10 to 2.46 Å"], "largest_move_of_a_sheet_atom_A": 1.79, "cell_moment_muB": {"r²SCAN+rVV10": 0.0, "HSE06+rVV10": 0.0, "rev-vdW-DF2": 0.0, "RPBE": 0.0}, "highest_filled_and_lowest_empty_level_from_the_upper_vacuum_eV": {"r²SCAN+rVV10": [-5.64, -5.03], "HSE06+rVV10": [-5.95, -4.91]}, "energy_of_bending_the_sheet_alone_eV": 7.08}, "path": {"about": "From above to below, in r²SCAN+rVV10, without the finer mesh. Energies count from the landing from above, and the images' include the smearing's entropy.", "steps": [{"minimum_eV": 0.0, "height_A": 2.97, "nearest_neighbours_A": {"O": [2.09], "S": [2.69, 2.69], "Mo": [3.35, 3.35]}}, {"hop": "climbed", "top_eV": 6.03, "images_height_A": [2.97, 2.88, 2.62, 1.34, 0.0, -1.4, -2.62, -2.87, -2.97], "images_eV": [0.0, 0.49, 3.11, 4.93, 6.03, 4.85, 3.11, 0.51, 0.0], "images_cell_moment_muB": [2.0, 0.0, 0.0, 0.0, 0.0, 0.0, 0.0, 0.0, 2.0]}, {"minimum_eV": 0.0, "height_A": -2.97, "nearest_neighbours_A": {"O": [2.09], "S": [2.69, 2.69], "Mo": [3.35, 3.35]}}], "crosses_this_far_from_the_axis_A": 1.1, "higher_paths_tops_eV": [7.2]}, "structures": {"about": "Cartesian positions in Å, from r²SCAN+rVV10, of the guest and of 24 of the sheet's atoms about its way.", "cell": [[14.276, 8.242, 0.0], [-14.276, 8.242, 0.0], [0.0, 0.0, 17.0]], "empty": ["Mo 3.14 -1.81 0.00", "Mo 1.46 0.84 0.00", "S 3.10 0.01 1.55", "S 3.10 0.01 -1.55", "S -4.75 2.74 1.56", "S -4.75 2.74 -1.56", "Mo -1.46 0.84 0.00", "O 0.00 0.00 1.17", "O 0.00 0.00 -1.17", "Mo -3.16 3.63 0.00", "S -1.56 2.68 1.55", "S -1.56 2.68 -1.55", "Mo 0.00 3.63 0.00", "S 1.56 2.68 1.55", "S 1.56 2.68 -1.55", "Mo -3.14 -1.81 0.00", "S -1.54 -2.69 1.55", "S -1.54 -2.69 -1.55", "Mo 0.00 -1.69 0.00", "S 1.54 -2.69 1.55", "S 1.54 -2.69 -1.55", "Mo -4.72 0.92 0.00", "S -3.10 0.01 1.55", "S -3.10 0.01 -1.55"], "landing_from_above": ["Ca -0.91 -0.52 2.97", "Mo 3.15 -1.81 -0.01", "Mo 1.52 0.88 -0.02", "S 3.12 0.02 1.54", "S 3.13 0.02 -1.57", "S -4.77 2.76 1.56", "S -4.76 2.75 -1.54", "Mo -1.48 0.87 -0.02", "O 0.04 0.02 1.20", "O 0.01 0.01 -1.13", "Mo -3.17 3.64 0.01", "S -1.55 2.69 1.55", "S -1.57 2.70 -1.55", "Mo 0.01 3.63 -0.01", "S 1.58 2.69 1.54", "S 1.58 2.70 -1.57", "Mo -3.16 -1.83 0.00", "S -1.55 -2.72 1.55", "S -1.55 -2.72 -1.54", "Mo 0.02 -1.72 -0.02", "S 1.55 -2.69 1.55", "S 1.55 -2.71 -1.55", "Mo -4.76 0.93 0.01", "S -3.13 0.02 1.55", "S -3.13 0.02 -1.54"], "top_of_the_path": ["Ca -0.97 0.56 0.00", "Mo 3.31 -1.91 0.00", "Mo 1.79 0.69 0.00", "S 3.33 -0.10 1.59", "S 3.33 -0.10 -1.59", "S -4.71 2.72 1.50", "S -4.71 2.72 -1.50", "Mo -3.02 1.74 0.00", "O 0.50 -0.29 1.21", "O 0.50 -0.29 -1.21", "Mo -3.16 4.15 0.00", "S -1.65 2.97 1.57", "S -1.65 2.97 -1.57", "Mo 0.02 3.71 0.00", "S 1.55 2.59 1.53", "S 1.55 2.59 -1.53", "Mo -3.20 -1.87 0.00", "S -1.46 -2.64 1.53", "S -1.46 -2.64 -1.53", "Mo 0.30 -1.89 0.00", "S 1.75 -2.83 1.59", "S 1.75 -2.84 -1.59", "Mo -5.18 0.66 0.00", "S -3.40 -0.05 1.57", "S -3.40 -0.05 -1.57"]}, "notes_on_the_results": {"doubts": ["The finer k-mesh moved r²SCAN+rVV10's binding energy from 2.87 to 2.59 eV, so it probably depends on the cell's size too. On that mesh the guest leaves a band partly filled, which at this coverage costs an energy that a lone atom wouldn't pay."]}, "run_times": ["relaxation with r²SCAN+rVV10 in our DFT code (3 atoms): 6 s on 8 vCPUs (AMD EPYC).", "starting structures, relaxed by the learned potential PET-MAD-S 1.6 (81 atoms): 46 s on 4 vCPUs (AMD EPYC).", "r²SCAN+rVV10 relaxations in our DFT code, with searches for lower electronic states, 8 runs (81 to 82 atoms): 117 to 642 s each on 16 vCPUs (AMD EPYC, AMD EPYC 9755, Intel Xeon).", "a search for resting places and paths, by the learned potential PET-MAD-S 1.6 (82 atoms): 1,890 s on 8 vCPUs (Intel Xeon).", "r²SCAN+rVV10 climbing elastic band in our DFT code, with a search for lower electronic states at its top, 2 runs (82 atoms): 3,105 to 14,138 s each on 16 vCPUs (Intel Xeon).", "single points in our DFT code, with searches for lower electronic states, by r²SCAN+rVV10, rev-vdW-DF2, RPBE, 5 runs (1 to 82 atoms): 111 to 5,554 s each on 16 vCPUs (AMD EPYC, AMD EPYC 9755, Intel Xeon).", "HSE06+rVV10 single point in our DFT code, started from r²SCAN+rVV10's, with searches for lower electronic states, 3 runs (1 to 82 atoms): 17 to 168 s each on one H100.", "single points in our DFT code, with searches for lower electronic states, by r²SCAN+rVV10 (81 atoms): 651 s on 16 vCPUs (Intel Xeon).", "HSE06+rVV10 single point in our DFT code, started from r²SCAN+rVV10's, with searches for lower electronic states (81 atoms): 44 s on one H200.", "r²SCAN+rVV10 relaxation of the solid metal in our DFT code (1 atoms): 45 s on 8 vCPUs (AMD EPYC 9755)."]}